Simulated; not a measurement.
{"step": "H in the O vacancy + H on a nearby anion → the vacancy + H₂, in a cell of charge +2", "site": "a vacancy of O", "place": "5.8 Å into the amorphous Al₂O₃ from interface 1, the upper cation-terminated (001) face of In₀.₅Ga₀.₅As under Al₂O₃", "stack": "Al₂O₃ on cation-terminated In₀.₅Ga₀.₅As(001)", "series": ["the reactions of one O vacancy (at O131, a vacancy of O) in a stack of Al₂O₃ on cation-terminated In₀.₅Ga₀.₅As(001), by the reagent", "the step H in the O vacancy + H on a nearby anion → the vacancy + H₂, in a cell of charge +2, at the O vacancy of amorphous Al₂O₃ in a stack of Al₂O₃ on cation-terminated In₀.₅Ga₀.₅As(001), by its depth at interface 1, the upper cation-terminated (001) face of In₀.₅Ga₀.₅As under Al₂O₃"], "model": "The clean cell has 262 atoms and is 11.8 × 11.7 Å in the plane. It repeats 19 Å of In₀.₅Ga₀.₅As and 13 Å of amorphous Al₂O₃, with no vacuum. The cell is a periodic stack of 19 Å of In₀.₅Ga₀.₅As(001), at its own r²SCAN lattice in the plane, and 13 Å of amorphous Al₂O₃, of about 3.2 g/cm³. The alloy is ordered, with In and Ga in alternate planes that are normal to the interface. The channel's two faces have 19 In–O, 14 Ga–O and 2 Ga–H bonds. The film has just enough oxygen to close every shell. The learned potentials NEP89 and PET-MAD melted the film and cooled it over about 140 ps, with restraints that kept the faces' chosen bonds, the layers and a small dipole, and kept it from crystallising. It was chosen from several such quenches for a clean gap and a weak field in the channel, in r²SCAN. r²SCAN made and undid 12 defects in it, to let it settle, and relaxed its atoms and its period. A real interface has many local structures, and this is only one model. The disorder of so small a cell leaves a built-in field of about 0.5 V/nm in the film, in HSE06, which shifts its levels with depth.", "method": "Plane-wave PAW DFT in our DFT code, with waves that fade out about a cutoff of 510 eV and end at 561, the one k-point (¼, ¼, ¼) and 0.01 eV of Gaussian smearing. A model of springs sketched routes for this step, with its possible partners and the sides from which they meet. A learned potential followed those, and proposed 4 routes. The meta-GGA r²SCAN took a single point at each one's top, and relaxed the ends of the lowest 3, with all atoms free in a fixed lattice. It ran a climbing-image nudged elastic band of five inner images on 1 of them. That path dipped under an end, so it was run again from the dip. The screened hybrid HSE06 then relaxed that route's ends and band again. The values in the double range-separated hybrid HISS are single points on HSE06's structures. A charge's periodic images are removed by this study's own solution of Komsa and Pasquarello's model for layered dielectrics. A band edge is the bulk's in the same functional, lined up by the potential in its layer. Every functional's start, top and end were solved with a search for lower electronic states. This is one step at one site of one model, and another mechanism can be lower. The energies have no vibrations, tunnelling or temperature.", "known_errors": "Against 10 measured activation energies of H₂'s reaction with dangling bonds and of the H's loss, with zero-point terms, HSE06 was 0.35 eV off on average (16% of their size). That missed our marks, but beat predicting no change between like cases. The others' mean misses were: HISS 0.36 eV (17%), r²SCAN 0.39 eV (18%). At the Si and Ge of a channel, its barriers counted from H₂ in the gas were on average 0.33 eV too low (21%), and its energies to free an H atom 0.48 eV too high (18%). Some of the measured barriers count from H₂ dissolved in the oxide, which could move that first error by 0.1 eV (6%) either way. Those are all in Si, SiGe, SiC or SiO₂, and no other material's, passivant's or step's energy was checked. In 162 cases drawn at random, a wider search from another seed found a top over 0.1 eV lower in r²SCAN for 11, by up to 1.05 eV (65% of its barrier). In 124 cases, VASP's r²SCAN barrier on the same structures differed by 0.01 eV on average (0.9%).", "conventions": "The reaction energy is the end's less the start's. Each is this route's own local minimum, with the reactants or the products side by side, and their lowest form can lie well under it. Atoms keep their numbers in the clean stack, but for added ones and the site's own H, which follow those, and z runs across the layers. Each near atom is given in one periodic image, so a bond may cross the cell's edge. An IAO charge is an atom's charge in our DFT code's intrinsic atomic orbitals. This thin cell's gap is wider than the bulk's, so it can hold a carrier on atoms that it would leave in a thick layer.", "bonds_in_HSE06": {"broken": ["Al152–O204", "Al181–H263", "O229–H264"], "formed": ["H263–H264"]}, "barrier_eV": {"HSE06": 0.48, "HISS": 0.45, "r²SCAN": 0.39}, "reverse_barrier_eV": {"HSE06": 0.04, "HISS": 0.06, "r²SCAN": 0.04}, "reaction_energy_eV": {"HSE06": 0.44, "HISS": 0.4, "r²SCAN": 0.34}, "agreement_of_the_functionals": {"spread_of_the_barrier": "0.09 eV, or 19% of HSE06's barrier", "all_give_the_reaction_energy_one_sign": true}, "paths": {"HSE06": {"distance_along_it_angstrom": [0.0, 0.46, 0.84, 1.41, 1.57, 2.12, 2.38], "uncorrected_energy_eV": [0.0, 0.14, 0.44, 0.48, 0.48, 0.44, 0.43], "lengths_angstrom": {"Al151–H263": [2.36, 2.47, 2.5, 2.31, 2.26, 2.13, 2.08], "Al152–O204": [2.22, 2.43, 2.5, 2.54, 2.55, 2.56, 2.57], "Al152–H263": [3.31, 3.31, 3.31, 3.46, 3.51, 3.7, 3.78], "Al181–H263": [1.7, 1.74, 1.88, 2.16, 2.25, 2.55, 2.69], "O229–H264": [0.98, 1.04, 1.4, 1.72, 1.79, 2.06, 2.21], "H263–H264": [1.57, 1.24, 0.87, 0.78, 0.77, 0.76, 0.76]}}, "r²SCAN": {"distance_along_it_angstrom": [0.0, 0.36, 0.65, 0.99, 1.37, 1.77, 2.32], "uncorrected_energy_eV": [0.0, 0.07, 0.28, 0.37, 0.39, 0.37, 0.34], "lengths_angstrom": {"Al151–H263": [2.38, 2.45, 2.5, 2.44, 2.3, 2.19, 2.08], "Al152–O204": [2.23, 2.4, 2.46, 2.51, 2.53, 2.55, 2.56], "Al152–H263": [3.3, 3.31, 3.29, 3.35, 3.45, 3.58, 3.77], "Al181–H263": [1.7, 1.72, 1.8, 1.95, 2.16, 2.39, 2.69], "O229–H264": [0.99, 1.03, 1.24, 1.53, 1.72, 1.9, 2.19], "H263–H264": [1.52, 1.28, 0.99, 0.83, 0.78, 0.76, 0.75]}}}, "hydrogen's_vibrations_in_r²SCAN": {"moving_atoms_with_all_others_held": ["H263", "H264"], "harmonic_modes_per_cm": {"start": [642, 765, 1010, 1093, 1521, 3142], "top": [66, 655, 833, 944, 1106, 3625], "end": [397, 448, 629, 825, 983, 4161]}, "note": "The top's unstable mode needs atoms that are held here, so it isn't among these, and the top's zero-point term keeps a mode too many.", "zero_point_energy_to_add_eV": {"barrier": {"H": -0.058, "D": -0.041}, "reverse_barrier": {"H": -0.013, "D": -0.009}, "reaction_energy": {"H": -0.045, "D": -0.032}}}, "rates": {"about": "Estimates as (kT/h) exp(−barrier/kT), with any zero-point term above, and with no entropy or tunnelling. They are for atoms that already lie as at that end, so the supply of a reactant isn't in them. A barrier under 0.15 eV has none, nor has a path with no top between its ends, or an end that is held or that lies over a dip. The isotope ratio is from the harmonic partition functions of the modes above. An error of 0.1 eV is a factor of 18 at 125 °C, and of 6 at 400 °C.", "forward at 125 °C": {"log10_per_second": {"HSE06": 7.6, "HISS": 8.0, "r²SCAN": 8.7}, "spread_in_decades": 1.1, "rate_over_that_with_D_for_every_moving_H": 1.2}, "forward at 400 °C": {"log10_per_second": {"HSE06": 10.0, "HISS": 10.2, "r²SCAN": 10.7}, "spread_in_decades": 0.7, "rate_over_that_with_D_for_every_moving_H": 1.0}}, "electrons_in_HSE06": {"gap of In₀.₅Ga₀.₅As, eV": 0.52, "start": {"iao_charges": {"H263": -0.29, "H264": 0.39, "Al181": 1.19, "Al151": 1.29, "Al152": 1.31, "O229": -0.77}}, "top": {"iao_charges": {"H263": -0.08, "H264": 0.16, "Al181": 1.35, "Al151": 1.29, "Al152": 1.33, "O229": -0.93}}, "end": {"iao_charges": {"H263": 0.01, "H264": 0.11, "Al181": 1.37, "Al151": 1.27, "Al152": 1.33, "O229": -0.95}}}, "ends_in_HSE06": {"start": [{"atom": "H263", "bonds_angstrom": {"Al181": 1.702}}, {"atom": "H264", "bonds_angstrom": {"O229": 0.979}}, {"atom": "Al181", "bonds_angstrom": {"H263": 1.702, "O136": 1.771, "O259": 1.829, "O155": 1.876, "O204": 2.068}}, {"atom": "Al151", "bonds_angstrom": {"O253": 1.821, "O185": 1.839, "O129": 1.849, "O160": 1.916, "O204": 1.967}}, {"atom": "Al152", "bonds_angstrom": {"O189": 1.765, "O160": 1.773, "O132": 1.819, "O194": 1.853, "O204": 2.22}}, {"atom": "O229", "bonds_angstrom": {"H264": 0.979, "Al170": 1.808, "Al130": 1.816}, "bond_angles_degrees": [106.9, 120.6, 128.7]}], "end": [{"atom": "H263", "bonds_angstrom": {"H264": 0.757}}, {"atom": "H264", "bonds_angstrom": {"H263": 0.757}}, {"atom": "Al181", "bonds_angstrom": {"O136": 1.725, "O259": 1.787, "O155": 1.827, "O204": 1.849}, "bond_angles_degrees": [96.7, 99.5, 99.9, 106.9, 116.7, 133.0]}, {"atom": "Al151", "bonds_angstrom": {"O253": 1.791, "O185": 1.813, "O129": 1.851, "O160": 1.932, "O204": 1.966}}, {"atom": "Al152", "bonds_angstrom": {"O189": 1.753, "O132": 1.765, "O160": 1.768, "O194": 1.873}, "bond_angles_degrees": [85.4, 102.0, 103.4, 106.3, 113.0, 135.3]}, {"atom": "O229", "bonds_angstrom": {"Al170": 1.734, "Al130": 1.738}, "bond_angles_degrees": [116.4]}]}, "near_atoms_in_HSE06_angstrom": {"start": {"H264": [-0.44, 0.61, -0.56], "H263": [0.65, -0.14, 0.3], "O229": [-1.32, 0.6, -0.99], "Al181": [1.79, 1.12, 0.39], "Al130": [-1.69, -1.13, -1.38], "O182": [0.14, -1.72, -1.72], "O204": [0.71, 1.29, 2.15], "O160": [-1.51, 0.06, 1.98], "O155": [2.65, 0.12, -0.94], "Al151": [0.2, -0.56, 2.58], "Al147": [1.9, -1.46, -1.27], "O139": [-2.0, -1.91, 0.27], "Al152": [-1.44, 1.83, 1.95], "O136": [1.46, 2.54, -0.61], "O189": [-0.72, 3.04, 0.88], "Al170": [-2.16, 1.94, -1.86], "O129": [1.86, -1.37, 2.45], "Al195": [-1.0, -2.97, 1.35], "O164": [0.45, -3.52, 0.64], "O203": [2.65, -2.48, -0.01], "O185": [-0.53, -2.23, 2.83], "O259": [3.38, 1.54, 1.21], "Al223": [1.93, -3.1, 1.61], "O176": [-3.58, -0.75, -1.82], "Al237": [1.08, 1.58, 3.87], "O115": [-2.32, 1.05, -3.41], "O253": [0.51, -0.01, 4.28], "O132": [-3.15, 2.43, 1.83], "O257": [-3.75, 2.14, -1.11], "O194": [-1.56, 2.44, 3.7], "Al208": [-0.58, 4.57, 1.78], "Al218": [-3.13, 3.71, 3.25]}, "top, those over 0.1 Å from the start": {"H264": [0.0, 0.0, 0.0], "H263": [0.54, -0.44, 0.35], "Al181": [1.87, 1.25, 0.44], "O204": [0.88, 1.13, 2.03], "O155": [2.53, 0.12, -0.85], "Al152": [-1.55, 1.84, 1.89], "Al170": [-2.15, 1.86, -1.78], "O259": [3.47, 1.62, 1.17]}, "end, those over 0.1 Å from the start": {"H264": [0.03, -0.51, 0.45], "H263": [0.56, -1.03, 0.59], "O229": [-1.33, 0.62, -0.87], "Al181": [1.89, 1.31, 0.44], "Al130": [-1.65, -1.02, -1.35], "O204": [0.89, 1.09, 1.98], "O155": [2.48, 0.13, -0.84], "Al152": [-1.56, 1.83, 1.86], "O136": [1.5, 2.66, -0.56], "Al170": [-2.15, 1.86, -1.76], "O259": [3.49, 1.64, 1.16], "O176": [-3.68, -0.73, -1.81], "Al237": [1.11, 1.56, 3.75]}}, "run_times": ["r²SCAN relaxation in our DFT code (262 atoms): 176 s on 16 vCPUs (AMD EPYC).", "r²SCAN single point with a search for lower states in our DFT code, 4 runs (262 to 263 atoms): 114 to 206 s each on 32 vCPUs (AMD EPYC).", "sketches of the reaction's routes from a model of springs: 4 s on 2 vCPUs (AMD EPYC).", "searches for saddles and their ends with a learned potential, and not DFT (263 atoms): 47 s on one shared H100.", "r²SCAN single point in our DFT code, 4 runs (263 atoms): 99 to 129 s each on 16 vCPUs (AMD EPYC).", "r²SCAN relaxation of a reaction's end in our DFT code, 8 runs (263 atoms): 168 to 403 s each on 16 vCPUs (AMD EPYC).", "r²SCAN elastic band in our DFT code, 2 runs (263 atoms): 1,018 to 1,033 s each on 32 vCPUs (AMD EPYC).", "HSE06 relaxation in our DFT code (262 atoms): 330 s on 32 vCPUs (AMD EPYC).", "HSE06 single point with a search for lower states in our DFT code, 4 runs (262 to 263 atoms): 55 to 58 s each on one H200.", "HSE06 relaxation of a reaction's end in our DFT code, 2 runs (263 atoms): 18 to 24 s each on one H100.", "HSE06 elastic band in our DFT code (263 atoms): 122 s on one H200.", "HISS single point with a search for lower states in our DFT code, 3 runs (262 to 263 atoms): 74 to 87 s each on one H100.", "HISS single point with a search for lower states in our DFT code (263 atoms): 76 s on one H200.", "r²SCAN displacements of hydrogen in our DFT code, 3 runs (263 atoms): 645 to 881 s each on 16 vCPUs (AMD EPYC)."]}